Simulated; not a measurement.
{"formula": "W5B21", "space_group": "P6_3/m", "property": "the elastic constants, and the bulk, shear and Young's moduli", "method": {"name": "small strains, starting from the crystal as relaxed in PBE+D3", "program": "our DFT code", "run_in": "PBE+D3", "as_run": ["Our DFT code strained the relaxed crystal, in PBE+D3."], "by_quantity": ["elastic constant C₁₁, elastic constant C₁₂, elastic constant C₁₃, elastic constant C₃₃, elastic constant C₄₄, elastic constant C₆₆: PBE+D3; in the model cell's axes, which needn't be the real crystal's"], "in_general": "The cell is strained slightly along each independent direction, its atoms are relaxed, and the elastic constants are read from the stresses, in the ground state's own method and magnetic order. The moduli are Hill's means for a dense polycrystal at 0 K. They say how a perfect crystal gives at first, and nothing of when it yields or breaks. Our DFT code, VASP or ABINIT gives the forces and stresses, and our own scripts fit the constants to them. Outside our DFT code they also relax the atoms, and they correct VASP's stress for its cutoff.", "caveats": ["The compound usually called WB₄ is really about WB₄.₂, with triangles of B in place of a third of the W on one site, at random. This is an ordered model of it. Stoichiometric WB₄, made under high pressure, is calculated apart."]}, "notes": ["Our DFT code strained the relaxed crystal, in PBE+D3."], "structure": {"cell": {"a": 8.936, "c": 6.316}, "sites": [["W", "2a", 0, 0, 0.25], ["W", "2c", "1/3", "2/3", 0.25], ["W", "6h", -0.0015, 0.3352, 0.25], ["B", "6h", 0.5476, 0.3361, 0.25], ["B", "12i", 0.111, 0.2228, 0.0018], ["B", "12i", 0.1109, 0.5539, -0.0051], ["B", "12i", 0.2198, 0.4439, -0.0039]], "relaxed_in": "PBE+D3", "starting_structure": "a guess, made by ordering the partly filled sites of the structure that Lech et al. measured in 2015"}, "values": {"bulk_modulus_in_GPa": 295, "shear_modulus_in_GPa": 254, "Young's_modulus_in_GPa": 593}, "notes_on_the_results": {"notes": ["Elastic constants in GPa (atoms relaxed under strains of about 2%, x along a and y in the plane of a and b): C₁₁ = 636, C₁₂ = 113, C₁₃ = 152, C₃₃ = 554, C₄₄ = 273.", "A polycrystal, by Hill's mean: bulk modulus 295 GPa, shear modulus 254 GPa, Young's modulus 593 GPa, Poisson's ratio 0.17."]}, "run_times": {"this_calculation": ["Our DFT code, PBE+D3 relaxation in a fixed cell for the elastic constants, 4 runs (52 atoms, 704 k-points): from 1.9 min (5 steps) to 14 min (6 steps) on 16 vCPUs, summing to 30 min."]}}